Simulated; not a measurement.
{"formula": "Ta2VF12", "space_group": "P-1", "property": "lattice thermal conductivity", "of": {"temperature_K": 300}, "method": {"name": "the phonons' Boltzmann equation with three-phonon, four-phonon and isotope scattering but none by spins, and wave-like tunnelling between branches, on forces from r²SCAN+U+rVV10", "program": "The DFT code, phono3py 4.13 and FourPhonon 1.3, with our own scripts for the force constants", "known_error": "Our test against measurement left out runs that failed such a check."}, "notes": ["Ta and V are ordered here on sites with like surroundings, over which a real sample may mix them at random. The conductivity is the ordered model's. Scattering by disorder is left out, so the disordered alloy's may be several times lower, above all where it mixes unlike masses.", "The forces are those of the ferromagnetic state that was calculated, at 0 K. Heat that the spins carry is left out, and so is their scattering of phonons. That scattering would lower the lattice's part, above all where the spins are disordered. In our test at 300 K, MnF₂, MnO and MnTe, and NiO and Fe₂O₃ with a U, came out at 0.7 to 1.4 times their measured conductivities, but Cr₂O₃ at 3.4 times.", "An element's sites are numbered in the order in which the structure lists them.", "Wavevectors q are in the reciprocal axes of the conventional cell.", "The values leave out spin–orbit coupling.", "The remaining notes are on the crystal's structure and ground state.", "In our tests on five chlorides and bromides, the gap in r²SCAN with a U was up to 1.5 eV too narrow. We have tested no fluoride, whose gap may be several eV too narrow.", "With spin–orbit coupling a gap in r²SCAN+U+rVV10 is usually too narrow, so it needn't be nearer the real one than the gap without.", "r²SCAN+U+rVV10 can choose the wrong magnetic order, or give one to a crystal that really has none."], "caution": "Some of these results are doubtful; see the notes after them.", "structure": {"cell": {"a": 4.986, "b": 5.422, "c": 8.702, "alpha": 74.42, "beta": 90.01, "gamma": 63.45}, "sites": [["Ta", "2i", 0.2603, 0.517, 0.7269], ["V", "1a", 0, 0, 0], ["F", "2i", 0.0293, 0.2628, 0.4528], ["F", "2i", 0.0066, 0.7367, 0.8653], ["F", "2i", 0.0675, 0.2681, 0.8019], ["F", "2i", 0.4597, 0.7391, 0.0691], ["F", "2i", 0.4499, 0.7475, 0.7087], ["F", "2i", 0.5358, 0.2652, 0.6283]], "relaxed_in": "r²SCAN+U+rVV10 (U = 1 eV on V)", "starting_structure": "a guess, made by putting other elements into another crystal's structure, and relaxing or resizing it with learned potentials"}, "values": {"conductivity_W_per_m_K": null}, "ground_state": {"method": "r²SCAN+U+rVV10", "program": "dft", "energy_above_hull_meV_per_atom": 0, "magnetic_order": "ferromagnetic", "kind_of_order_is_decided_in_this_method": false}, "notes_on_the_results": {"notes": ["The conductivity isn't settled, since much of the heat would pass by tunnelling between modes, which this method overestimates in a crystal of weakly bound layers, chains or molecules.", "The solution itself came to 1.27 W/(m K), as a mean over directions. That and the figures below may be far off, and count as no values. The force constants were fitted to the forces in 142 randomly displaced supercells, with Born charges found by perturbation theory with PBEsol+U, on the crystal as relaxed in that, with a U of 2.4 eV on V.", "By direction, the solution came to 1.31 W/(m K) along a, 1.55 along b and 0.98 along c, and its principal values are 0.93, 1.31 and 1.58. The lowest lies 9° from the normal to a and b. The lowest isn't settled, since much of it is tunnelling between modes, which this method overestimates across weakly bound layers or chains.", "The heat capacity is 2.51 MJ/(m³ K). In displacements as large as classical thermal motion's, the cubic forces are 19% of the harmonic ones. The strongest bonds set that figure, which says little of a loosely held atom. Over all the modes, most of which carry little heat, the phonons' widths are on average 5.0% of their frequencies, and would be 3.0% without four-phonon scattering. Four-phonon collisions make 24% of the scattering of those that carry the heat.", "Half of the heat is carried by phonons below 37 cm⁻¹, and nine tenths below 244, in a spectrum that reaches 729 and whose widest gap runs from 377 to 503. Half is carried by free paths of over 7.6 nm, in modes that hold 1.4% of the heat capacity. Half is carried by phonons that are faster than 1.6 km/s, and half by those that live longer than 4.5 ps. These medians follow whichever modes still carry the heat, so more scattering can raise them.", "By frequency, in steps of 100 cm⁻¹ from zero, the shares of the heat are 78, 7, 8, 1, 0 and 3%, with 2% above 600. By branch, counted from the lowest at each wavevector, the first 6 carry 23, 26, 22, 3, 2 and 1%, and the other 39 together 22%.", "These are the 8 modes with the largest shares of the heat on this mesh of 495 wavevectors, each with its number of equivalent wavevectors, its frequency, speed and lifetime, and their joint share: branch 3 at q = (0, 1/9, 0), ×2, 25 cm⁻¹, 3.0 km/s, 17 ps, 2.4%; branch 3 at q = (1/11, 1/9, 0), ×2, 23 cm⁻¹, 3.0 km/s, 16 ps, 2.2%; branch 1 at q = (0, 1/9, 0), ×2, 15 cm⁻¹, 2.0 km/s, 31 ps, 1.9%; branch 2 at q = (1/11, 1/9, 0), ×2, 15 cm⁻¹, 2.0 km/s, 25 ps, 1.6%; branch 3 at q = (1/11, 0, 0), ×2, 18 cm⁻¹, 2.6 km/s, 15 ps, 1.5%; branch 2 at q = (1/11, 0, 0), ×2, 13 cm⁻¹, 2.0 km/s, 25 ps, 1.5%; branch 2 at q = (0, 1/9, 0), ×2, 15 cm⁻¹, 1.9 km/s, 23 ps, 1.3%; branch 3 at q = (0, 0, 1/5), ×2, 21 cm⁻¹, 2.6 km/s, 9.4 ps, 1.2%. The modes nearest Γ also stand for the longer waves that the mesh misses, so their shares, and those of the lowest frequencies, depend on the mesh. The four-phonon rates are sampled at random, so the lifetime and share of a mode that is scattered mostly that way can be far off.", "It would be 30% higher without four-phonon scattering, the same with one isotope of each element, and 1% lower by relaxation times, which treat every collision as resisting the flow. Tunnelling between modes gives 26% of it, or 0.33 W/(m K), which is left out of the shares of the heat above. Our own correction for the longest sound waves, which phono3py's mesh samples poorly, gives 9% of the conductivity. In grains of 100 nm, whose walls scatter every phonon, it is 1.15 W/(m K), or 91% as much. That includes 0.33 W/(m K) of tunnelling, which was calculated again with the walls' scattering added to the modes' widths. Of the heat in those grains, tunnelling aside, half is carried below 42 cm⁻¹ and nine tenths below 258, and the lowest three branches carry 67%. Tunnelling isn't calculated again for the mean values without four-phonon scattering and with one isotope of each element, but is held at 0.33 W/(m K).", "By the fitted force constants, the lowest optical mode at Γ is 67 cm⁻¹, with 54% of its kinetic energy on Ta and 46% on F (21% on F5); and the lowest mode of the waves that double the cell, at q = (0, 0, 1/2), is 22 cm⁻¹, moving the atoms mostly along b, with 55% of its kinetic energy on Ta and 35% on F. Under 40 cm⁻¹ the fit can be off by tens of cm⁻¹, and can hide a weak instability. A mode can be low because its atoms are heavy, so these shares needn't show which atom is held most loosely.", "At 300 K its phonons are strongly damped. Heat then also shifts their frequencies, which is left out, and can change the value by a third or more.", "A separate calculation of its harmonic spectrum, by frozen waves, found no imaginary mode at its own wavevectors.", "The remaining notes are on the crystal's structure and ground state.", "The crystal's relaxation moved far from the starting structure.", "The magnetic order is undecided, since the lowest states are too close to rank with confidence.", "The gap depends on the order: in r²SCAN+U+rVV10 and on the same k-points, another state, with opposed spins and no net moment, has a gap that is 0.06 eV wider."]}, "run_times": {"this_property": ["Drawing of randomly displaced supercells: 3 s on 4 vCPUs (AMD EPYC).", "r²SCAN+U+rVV10 single point, 146 runs (spin-polarised): from 10 s (45 atoms, 6 k-points) to 34 s (75 atoms, 2×2×2 k-mesh) on 16 vCPUs, summing to 48 min.", "PBEsol+U single point (15 atoms, 60 k-points, spin-polarised): 16 s on 4 vCPUs (AMD EPYC).", "PBEsol+U relaxation, 3 runs (15 atoms, spin-polarised): from 9 s (50 k-points, 2 steps) to 57 s (60 k-points, 24 steps) on 16 vCPUs (AMD EPYC), summing to 85 s.", "PBEsol+U single point with band energies, 2 runs (15 atoms, 168 k-points, spin-polarised): 19 s (bands at 73 k-points) and 33 s (bands at 134 k-points) on 16 vCPUs (AMD EPYC).", "PBEsol+U DFPT permittivity and Born charges with their ground state (15 atoms, 75 k-points, further k-points of its own for the field's response, spin-polarised): 47 s on 16 vCPUs (AMD EPYC).", "phono3py and FourPhonon, phonon Boltzmann transport with three-phonon scattering and randomly sampled four-phonon processes, after a fit of force constants to given forces (15 atoms, 495 three-phonon q-points): 7.0 min on 16 vCPUs (AMD EPYC).", "Together these used 15 vCPU-hours."]}}